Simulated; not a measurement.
{"material": "amorphous Ta₇₁Al₁₈Ba₁₁ oxide", "family": "optical oxide films and glasses", "design": {"base": "Ta", "second": "Al", "second_percent": 18, "third": "Ba", "third_percent": 11, "fourth": null, "fourth_percent": 0}, "nominal_atomic_percent": {"Al": 5.71, "Ba": 3.49, "O": 68.3, "Ta": 22.5}, "method": "One cell of this glass, which learned potentials quenched from the melt and DFT then relaxed. One cell's values scatter about the glass's. Springs kept the hot anions from pairing. So fast a quench leaves more disorder than a real glass has, and the composition may really crystallise or unmix. VASP then calculated the cells in r²SCAN+rVV10 at one k-point, without spin. A cell counts as relaxed if no force is over 0.15 eV/Å. A learned potential proposes how the ions follow a strain or a field, and directions in which it slides are pinned. That can leave one cell's modulus a fifth too high. The moduli are Voigt's averages, an upper bound. Neighbours are counted within 1.32 times the cation's usual distance to its three nearest anions, and their means are over the cations. The mean bond length averages each kind of bond's median. The formation energy is from the elements' crystals and molecules, whose runs had their own cutoff and k-meshes, with no correction. The electrons' responses are plain r²SCAN's. The spectrum is of independent electrons on a finer mesh, with the empty bands raised by HSE06's shift. Tauc's line is fitted where α is 30,000 to 200,000 per cm, and no gap is given where it ends well below the cells' lowest transitions. The index is at 633 nm, from ε∞ in a finite field, with that spectrum's dispersion.", "check_against_measurements": {"summary": "Against measurements on dense films and bulk glasses of oxides and oxynitrides, this method's mean error, and its root-mean-square error in a change, were: density 1% low and 5% (45 cases); Young's modulus 18% low and 21% (29 cases); index 1% high and 3% (34 cases); dielectric constant κ 3% low and 37% (76 cases); Tauc gap 13% low and 23% (31 cases, and 1 with no value). Over amorphous materials of all sorts, they were 1% high and 2% for 50 bond lengths, and 1% high and 13% for 53 coordination numbers. No formation energy or thermal conductivity was compared.", "properties": {"density": {"bar": "met", "least_change_taken_as_resolved": "12%"}, "Young's modulus": {"bar": "missed, with an error in a change of 21% (23% among films), against a bar of 11% and 64% for predicting no change", "least_change_taken_as_resolved": "26%"}, "refractive index": {"bar": "missed, with an error in a change of 4.1% among films, against a bar of 3.5% and 19% for predicting no change", "least_change_taken_as_resolved": "7%"}, "dielectric constant κ": {"bar": "missed, with an error in a change of 37% (45% among films), against a bar of 15% and 90% for predicting no change", "least_change_taken_as_resolved": "57%"}, "Tauc gap": {"bar": "missed, with an error in a change of 23%, against a bar of 9% and 39% for predicting no change", "least_change_taken_as_resolved": "26%"}, "mean bond length": {"bar": "missed, with an error in a change of 2.7% among films, against a bar of 2% and 22% for predicting no change", "least_change_taken_as_resolved": "4%"}, "mean coordination number": {"bar": "missed, with an error in a change of 13% (15% among films), against a bar of 10% and 69% for predicting no change", "least_change_taken_as_resolved": "17%"}}}, "atoms_in_the_cell": {"Al": 5, "Ba": 3, "O": 68, "Ta": 23}, "density_g_per_cm3": 6.863, "youngs_modulus_gpa": 95.796, "mean_coordination": 5.903, "mean_bond_length_angstrom": 2.09, "formation_energy_ev_per_atom": -3.102, "bulk_modulus_gpa": 67.842, "shear_modulus_gpa": 37.874, "failures": [], "structure_from_the_learned_potential": {"cubic_cell_side_angstrom": 11.3, "positions_angstrom": {"Al": [[2.905, 3.831, 0.586], [6.588, 7.378, 9.167], [7.477, 4.77, 7.208], [1.036, 1.196, 0.46], [3.315, 8.465, 6.704]], "Ba": [[4.041, 7.04, 0.89], [0.81, 9.489, 9.435], [0.452, 4.34, 3.066]], "O": [[8.082, 0.817, 3.04], [8.717, 4.867, 3.051], [9.173, 4.731, 7.535], [3.276, 8.968, 8.396], [2.197, 7.63, 5.624], [8.959, 1.875, 10.196], [1.635, 5.008, 0.334], [6.269, 0.136, 9.058], [4.602, 2.485, 9.399], [3.543, 10.028, 5.994], [8.792, 7.515, 1.616], [10.342, 5.363, 0.697], [8.246, 8.831, 6.644], [2.412, 2.345, 11.146], [5.041, 9.184, 10.654], [0.535, 6.393, 9.055], [7.107, 6.512, 7.604], [1.668, 7.668, 11.283], [0.939, 10.727, 0.868], [7.682, 7.582, 10.475], [3.924, 0.375, 8.155], [7.536, 1.803, 7.819], [5.604, 10.633, 3.146], [10.914, 6.74, 6.518], [4.934, 5.203, 4.026], [2.446, 6.157, 3.05], [7.194, 4.431, 5.513], [1.262, 8.938, 3.518], [3.872, 11.232, 10.559], [10.769, 4.145, 9.532], [2.358, 2.633, 4.829], [5.262, 6.351, 9.582], [9.541, 11.096, 8.018], [4.683, 7.398, 6.303], [6.506, 0.419, 0.872], [2.991, 0.032, 3.894], [6.931, 7.058, 4.604], [11.01, 2.434, 0.672], [6.25, 3.958, 8.207], [2.96, 5.132, 5.699], [1.156, 0.655, 9.948], [2.09, 2.303, 8.007], [0.7, 4.121, 6.723], [8.163, 4.279, 0.116], [4.426, 2.778, 6.666], [6.038, 8.804, 8.197], [6.089, 8.941, 1.44], [0.108, 9.367, 6.75], [1.704, 1.372, 2.206], [11.192, 11.214, 3.298], [3.349, 9.866, 1.687], [5.006, 1.584, 4.121], [5.719, 0.499, 6.333], [8.423, 10.259, 10.255], [8.0, 9.343, 3.519], [3.13, 3.603, 2.298], [6.552, 3.194, 2.731], [4.536, 7.862, 3.509], [9.247, 0.087, 5.234], [4.306, 4.498, 11.141], [9.398, 10.087, 1.477], [10.149, 9.128, 4.581], [3.23, 4.683, 8.274], [6.623, 6.024, 2.086], [4.393, 1.15, 1.738], [10.425, 8.01, 10.799], [11.148, 6.561, 3.907], [5.979, 9.432, 5.19]], "Ta": [[6.577, 7.879, 6.272], [2.643, 3.511, 6.541], [5.623, 1.779, 7.793], [9.838, 3.431, 10.908], [4.727, 10.981, 4.973], [8.879, 8.774, 0.135], [0.299, 7.912, 4.967], [6.318, 8.661, 3.274], [6.718, 4.813, 3.756], [8.222, 0.507, 9.142], [3.504, 6.48, 4.443], [8.406, 5.696, 1.439], [4.864, 10.552, 0.873], [3.23, 1.96, 3.207], [1.6, 10.533, 2.631], [4.74, 10.054, 9.027], [0.501, 6.344, 10.933], [4.721, 4.568, 9.289], [2.813, 1.404, 9.453], [6.334, 1.3, 2.549], [10.935, 5.293, 7.664], [9.385, 10.681, 3.32], [9.684, 10.016, 6.387]]}}, "structure_relaxed_by_dft": {"cubic_cell_side_angstrom": 11.194, "positions_angstrom": {"Al": [[2.754, 3.841, 0.585], [6.611, 7.223, 9.123], [7.411, 4.665, 7.108], [0.984, 1.19, 0.438], [3.314, 8.325, 6.659]], "Ba": [[3.95, 7.021, 0.781], [0.635, 9.392, 9.469], [0.373, 4.266, 3.097]], "O": [[8.132, 1.003, 3.09], [8.488, 4.999, 2.744], [9.096, 4.614, 7.456], [3.216, 8.806, 8.35], [2.22, 7.546, 5.534], [8.865, 1.763, 10.246], [1.452, 4.995, 0.439], [6.182, 0.123, 8.996], [4.518, 2.456, 9.288], [3.62, 9.879, 5.963], [8.171, 7.595, 1.98], [10.034, 5.267, 0.648], [8.241, 8.752, 6.639], [2.326, 2.358, 10.997], [5.013, 9.075, 10.57], [0.305, 6.406, 9.095], [7.114, 6.403, 7.543], [1.547, 7.685, 0.063], [0.884, 10.592, 0.827], [7.592, 7.125, 10.609], [3.902, 0.347, 8.037], [7.526, 1.732, 7.788], [5.653, 10.51, 3.029], [10.831, 6.661, 6.467], [4.966, 5.175, 4.003], [2.503, 6.216, 2.927], [7.227, 4.306, 5.408], [1.281, 8.823, 3.453], [3.837, 11.12, 10.428], [10.68, 3.975, 9.424], [2.274, 2.525, 4.756], [5.202, 6.283, 9.441], [9.534, 10.92, 8.124], [4.698, 7.274, 6.211], [6.549, 0.551, 0.782], [3.033, 11.178, 3.833], [7.041, 6.935, 4.507], [10.868, 2.418, 0.759], [6.175, 3.865, 8.084], [2.905, 5.059, 5.464], [1.078, 0.652, 9.837], [2.051, 2.25, 7.862], [0.691, 4.077, 6.647], [7.914, 4.202, 11.1], [4.386, 2.729, 6.553], [6.046, 8.661, 8.15], [6.444, 9.104, 1.236], [0.193, 9.254, 6.783], [1.767, 1.294, 2.118], [0.024, 11.174, 3.325], [3.411, 9.756, 1.629], [5.006, 1.553, 4.057], [5.746, 0.471, 6.232], [8.166, 9.99, 10.178], [7.944, 9.545, 3.749], [3.048, 3.582, 2.28], [6.488, 3.184, 2.646], [4.745, 7.809, 3.334], [9.358, 0.241, 5.359], [4.121, 4.504, 10.981], [9.303, 10.111, 1.593], [10.124, 9.121, 4.599], [3.155, 4.681, 8.107], [6.272, 5.799, 1.802], [4.404, 1.152, 1.675], [10.099, 7.898, 11.132], [11.004, 6.522, 3.828], [5.983, 9.263, 5.109]], "Ta": [[6.603, 7.784, 6.177], [2.609, 3.482, 6.407], [5.575, 1.727, 7.691], [9.714, 3.423, 10.851], [4.767, 10.808, 4.861], [8.542, 8.848, 0.455], [0.323, 7.817, 4.93], [6.579, 8.506, 3.096], [6.768, 4.785, 3.668], [8.129, 0.477, 9.137], [3.593, 6.475, 4.315], [7.966, 5.772, 1.036], [4.912, 10.526, 0.825], [3.238, 1.936, 3.163], [1.666, 10.381, 2.539], [4.692, 9.907, 8.92], [0.323, 6.383, 10.975], [4.625, 4.511, 9.161], [2.748, 1.374, 9.327], [6.358, 1.315, 2.506], [10.822, 5.21, 7.637], [9.402, 10.778, 3.48], [9.691, 9.943, 6.437]]}}, "run_times": ["melt and quench on the learned potential PET-MAD-S 1.6 (with VASP's single points, to correct its pressure), 6 runs (98 to 101 atoms): 7,624 to 13,702 s each on 4 vCPUs (AMD EPYC).", "r²SCAN+rVV10 relaxation in VASP, 6 runs (98 to 101 atoms): 936 to 1,885 s each on 16 vCPUs (AMD EPYC).", "r²SCAN response to a field in VASP, 4 runs (98 to 101 atoms): 1,227 to 4,126 s each on 16 vCPUs (AMD EPYC, Intel Xeon).", "r²SCAN response to a field in VASP (again, by damped steps, as the Born charges had missed their sum rule) (98 atoms): 1,628 s on 16 vCPUs (Intel Xeon).", "r²SCAN+rVV10 force constants in VASP, 4 runs (98 to 101 atoms): 769 to 1,509 s each on 16 vCPUs (AMD EPYC).", "r²SCAN+rVV10 elastic constants in VASP, 6 runs (98 to 101 atoms): 694 to 1,418 s each on 16 vCPUs (AMD EPYC, Intel Xeon).", "HSE06 levels in VASP, 4 runs (98 to 101 atoms): 307 to 357 s each on 16 vCPUs (AMD EPYC, Intel Xeon).", "r²SCAN optical spectrum in VASP, 4 runs (98 to 101 atoms): 603 to 957 s each on 16 vCPUs (AMD EPYC, Intel Xeon)."]}